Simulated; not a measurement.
{"formula": "AmOI", "space_group": "P4/nmm", "property": "orbital make-up of the electronic states", "method": {"name": "r²SCAN+rVV10, with Löwdin's projections of the states", "program": "our DFT code", "known_error": "In our tests on 61 crystals, our DFT code and VASP agreed within 0.05 eV on a centre and 1 point on a share nine times in ten, but another choice of orbitals often changes a share by 10 to 60% of itself, and typically moves a centre by 0.1 eV, or by 0.3 for an early metal's d and 0.7 for a metal's p."}, "notes": ["Our DFT code projects the states on free atoms' orbitals, made orthogonal by Löwdin's method, and our own script averages over energy, so counts and shares are approximate.", "A shell's centre is the mean energy of the middle 80% of its filled states, over all its element's atoms, and its marks are the means around their 10% and 90% points. Its count includes its share of the bonds, so a formally empty shell has one too.", "What a shell has below the lowest energy that is counted, as in the 2s bands of N, O and F, is left out, so its count can be short.", "Energies are from the Fermi level, and states are counted down to −12 eV. A shell may have gaps between its marks, so its centre is a mean and needn't be a level. Weight in a distant band can pull a mark far out, and the centre too.", "In reality the 5f states of Am are much changed by spin–orbit coupling and by correlation, which are left out, so their figures are only a rough guide.", "Densities of states are of both spins, and are converged to about 5%, except beside narrow peaks and in dips. Those at the Fermi level are averaged over about 0.1 eV, so beside a steep edge they take in its tail.", "The rest of the states lies in shells that aren't named, such as most elements' outer s, or in no orbital, as between the atoms. Most metals' empty p shells aren't projected on, so their neighbours' counts and shares take in part of that weight.", "The d shell of Am is wide enough to take in part of the neighbours' states, so its weight in the filled states and at the Fermi level can be too high.", "These states are calculated without spin–orbit coupling, which would split I 5p.", "The remaining notes are on the crystal's structure and ground state.", "Nearly all the compounds of Am from which the hull is built are copies of like elements' compounds, so a missing competing phase is likelier than usual.", "A partly filled 5f shell has several states in r²SCAN, and a calculation can end in one that is up to 0.1 eV per atom above the lowest, with another gap and another ranking of the magnetic orders. In our tests against measurement, r²SCAN bound trivalent americium too weakly, by about 0.8 eV for each Am atom, and tetravalent by 0.4. So it can make americium divalent where it really isn't.", "The ground state's moments on americium are the spins alone, without the orbital moments that spin–orbit coupling brings. In trivalent americium, the usual kind, the orbital moment cancels the spin, so americium may really have no moment.", "r²SCAN+rVV10 can give a metal moments that are too large, or that the real one lacks, and can choose the wrong order."], "caution": "The crystal's structure or ground state is in some doubt; see the notes after the results.", "structure": {"origin_choice": 2, "cell": {"a": 3.998, "c": 9.257}, "sites": [["Am", "2c", 0.25, 0.25, 0.1282], ["O", "2a", 0.75, 0.25, 0], ["I", "2c", 0.25, 0.25, 0.6696]], "relaxed_in": "r²SCAN+rVV10", "starting_structure": "a guess, made by putting other elements into another crystal's structure, with its cell estimated from like compounds, by learned potentials and a fit to DFT's volumes"}, "values": {"filled_shells": {"Am 6d": {"electrons_per_atom": 1.3, "centre_eV": -3.85, "lower_mark_eV": -5.0, "upper_mark_eV": -1.7}, "Am 5f": {"electrons_per_atom": 6.3, "centre_eV": -0.86, "lower_mark_eV": -2.5, "upper_mark_eV": -0.3}, "O 2p": {"electrons_per_atom": 4.7, "centre_eV": -4.01, "lower_mark_eV": -5.0, "upper_mark_eV": -2.3}, "I 5p": {"electrons_per_atom": 5.2, "centre_eV": -2.42, "lower_mark_eV": -3.7, "upper_mark_eV": -1.2}}, "states_at_the_fermi_level_per_eV_per_atom": 0.3, "mean_states_per_eV_per_atom_in_ranges_from_the_fermi_level": {"−1.5 to 0 eV": 1.41, "−0.3 to 0 eV": 1.02, "0 to 0.3 eV": 0.34, "0 to 1.5 eV": 0.22}, "shares_at_the_fermi_level_percent": {"Am 5f": 79, "O 2p": 11, "I 5p": 4, "Am 6d": 4, "the rest": 1}, "states_at_the_fermi_level_per_eV_per_atom_of_its_element": {"Am 6d": 0.035, "Am 5f": 0.72, "O 2p": 0.1, "I 5p": 0.037}}, "ground_state": {"method": "r²SCAN+rVV10", "program": "our DFT code", "energy_above_hull_meV_per_atom": 0, "magnetic_order": "ferromagnetic", "kind_of_order_is_decided_in_this_method": false}, "notes_on_the_results": {"notes": ["Within 1.5 eV of the Fermi level the density of states, per eV and atom and averaged over about 0.1 eV, is highest (2.10) at −0.90 eV. It stays above half of that from −1.28 to −0.18 eV. Within 1.5 eV of the Fermi level it is lowest (0.000) at the upper end of that range.", "The remaining notes are on the crystal's structure and ground state.", "The magnetic order is undecided, since the lowest states are too close to rank with confidence.", "r²SCAN puts the filled 5f levels of americium too high and the empty ones too low, which can close a gap, and then makes its magnetic order unreliable. Such salts are usually insulators, so the real crystal may well have a gap.", "Spin–orbit coupling takes the ground state's density of states at the Fermi level from 0.30 to 0.98 per eV per atom. So large a change may come from a sharp peak, and is then unreliable."]}, "run_times": {"this_property": ["Our DFT code, r²SCAN+rVV10 single point with density of states (6 atoms, 324 k-points, 2,023-point k-mesh for the density of states, spin-polarised): 43 s on 16 vCPUs (Intel Xeon)."]}}